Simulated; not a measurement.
{"series": "H2O* + O* → 2 OH* on Mo₃Si(110)", "what_changes": "the layer that covers the face", "about": "These values are gathered from the members' own records, and the series may have further members that aren't given here. A pair of members is compared in the methods that have both. The methods disagree on it if two put it in opposite orders, each by more than any stated margin, and it's otherwise too close to tell if one is within that margin. Signs are counted likewise. A percentage is null where the mean size is within the margin. Agreement between methods doesn't show that they're right.", "quantities": [{"quantity": "the top above the reactants, in eV", "methods_and_checks": ["Plane-wave PAW DFT. rev-vdW-DF2 made the structures and vibrations, from starts that learned potentials proposed, and r²SCAN+rVV10, optB88-vdW and RPBE are single points on those structures. optB88-vdW is close kin to rev-vdW-DF2, so their agreement shows little. RPBE has no dispersion, so it binds large fragments too weakly, to the slab and to each other. A star marks what is adsorbed. Energies are electronic, with no zero-point energy unless they say so. PET-MAD ran with D3 dispersion. A covered cell keeps its whole layer, and no barrier to getting through that is counted. Against 15 barriers of small molecules on Ru, Rh, Ir and NiAl, derived from measurements (three are those of functionals that match molecular beams, one of them RPBE), the mean absolute error was 0.41 eV (46% of the mean size) in rev-vdW-DF2, 0.50 (55%) in r²SCAN+rVV10, 0.35 (39%) in optB88-vdW and 0.16 (18%) in RPBE. On average rev-vdW-DF2 put the 7 from the gas 0.56 eV (77%) too low, the 5 splittings on the surface 0.29 eV (31%) too low and the 3 recombinations 0.28 eV (22%) too high. In rev-vdW-DF2, 29 differences between them of over 0.2 eV (0.87 on average) were 58% off, and 86% had the right sign. So rev-vdW-DF2 missed our pass mark (0.2 eV and 25%, with differences under 50% off and 85% right in sign). RPBE met it. Trends between faces are barely tested. No measured case had a halogen, a precursor or a large ligand, or was on Mo or a silicide. That check is of clean faces. Among spectators only two values were checked, water's binding among O on Ru and CO's barrier to burning among O on Rh (with 0.44 of a layer, against the measured 0.5), and the mean absolute error was 0.18 eV (20% of the mean size) in rev-vdW-DF2, 0.33 (37%) in r²SCAN+rVV10, 0.18 (21%) in optB88-vdW and 0.27 (30%) in RPBE. These are too few for a pass."], "members": [{"member": "none", "rev-vdW-DF2": -0.2, "r²SCAN+rVV10": -0.23, "optB88-vdW": -0.18, "RPBE": -0.12}, {"member": "O*, 16 in the cell, or 11.8 a nm²", "note": "Its own record lists doubts. ", "rev-vdW-DF2": -0.09, "r²SCAN+rVV10": -0.12, "optB88-vdW": -0.09, "RPBE": -0.07}], "agreement": {"margin": 0.05, "all methods but RPBE": {"on_each_member's_sign": {"agree": 2, "disagree": 0}, "on_each_pair's_order": {"agree": 1, "disagree": 0}}, "all methods": {"on_each_member's_sign": {"agree": 2, "disagree": 0}, "on_each_pair's_order": {"agree": 0, "disagree": 0, "too_close_to_tell": 1}}, "r²SCAN+rVV10 against rev-vdW-DF2": {"on_each_member's_sign": {"agree": 2, "disagree": 0}, "on_each_pair's_order": {"agree": 1, "disagree": 0}, "mean_difference": -0.03, "mean_absolute_difference_as_percent_of_the_mean_size": 20.7, "mean_absolute_difference_in_changes_between_members_as_percent_of_their_mean_size": 0.0}, "optB88-vdW against rev-vdW-DF2": {"on_each_member's_sign": {"agree": 2, "disagree": 0}, "on_each_pair's_order": {"agree": 1, "disagree": 0}, "mean_difference": 0.01, "mean_absolute_difference_as_percent_of_the_mean_size": 6.9, "mean_absolute_difference_in_changes_between_members_as_percent_of_their_mean_size": 18.2}, "RPBE against rev-vdW-DF2": {"on_each_member's_sign": {"agree": 2, "disagree": 0}, "on_each_pair's_order": {"agree": 0, "disagree": 0, "too_close_to_tell": 1}, "mean_difference": 0.05, "mean_absolute_difference_as_percent_of_the_mean_size": 34.5, "mean_absolute_difference_in_changes_between_members_as_percent_of_their_mean_size": 54.5}}}]}